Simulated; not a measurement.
{"formula": "HgAl2Se3", "space_group": "C2/m", "property": "Bader charges", "method": {"name": "r²SCAN+rVV10, with Bader's analysis of the density", "program": "our DFT code", "known_error": "In our tests on over 100 crystals, our DFT code's and VASP's mean charges of an element differed by 0.01 e in the median, and by about 0.3 e at most, in perchlorates, where our DFT code's match a calculation with all the electrons."}, "notes": ["Sites are numbered by element in the order of the structure's list, and are given only where an element's atoms differ by 0.05 e or more.", "A Bader charge is not an oxidation state: in a salt it's usually smaller, and in an alloy it also counts how the atoms share the space.", "Our own script averages the atoms' charges, and gives any maximum of the density on a bond between two like atoms of a non-metal or metalloid to those atoms.", "The values leave out spin–orbit coupling.", "The remaining notes are on the crystal's structure and ground state.", "The gap in r²SCAN+rVV10 is typically 20 to 30% too narrow, by our tests."], "caution": "The crystal's structure or ground state is in some doubt; see the notes after the results.", "values": {"mean_charges_e": {"Hg": -0.13, "Al": 2.19, "Se": -1.42}, "charges_of_unlike_sites_e": {"Se1": -1.47, "Se2": -1.41, "Se3": -1.37}, "mean_basin_volumes_Å3": {"Hg": 27.8, "Al": 6.4, "Se": 38.3}}, "structure": {"cell": {"a": 20.168, "b": 3.866, "c": 8.279, "beta": 97.46}, "sites": [["Hg", "4i", 0.1897, 0, 0.0103], ["Al", "4i", 0.205, 0, 0.3376], ["Al", "4i", 0.455, 0, 0.8453], ["Se", "4i", 0.083, 0, 0.3302], ["Se", "4i", 0.2216, 0, 0.6551], ["Se", "4i", 0.4269, 0, 0.1141]], "relaxed_in": "r²SCAN+rVV10", "starting_structure": "a calculated one from the Alexandria database"}, "ground_state": {"method": "r²SCAN+rVV10", "program": "our DFT code", "energy_above_hull_meV_per_atom": 106, "magnetic_order": "none"}, "notes_on_the_results": {"notes": ["The basins leave out 3% of the cell, where the density is under 0.001 electrons per bohr³.", "The remaining notes are on the crystal's structure and ground state.", "The crystal's relaxation moved far from the starting structure."]}, "run_times": {"this_property": ["Our DFT code, r²SCAN+rVV10 single point with Bader charges (12 atoms, 144 k-points): 24 s on 16 vCPUs (Intel Xeon)."]}}